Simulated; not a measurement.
{"formula": "CsTmZnTe3", "space_group": "Cmcm", "property": "the f ion's valence, multiplet and levels, and the gap that they leave", "method": {"name": "the Hubbard-I limit, starting from the crystal as relaxed in r²SCAN+rVV10", "program": "Elk 10.2.4; Quantum ESPRESSO 7.5 for the free ion's tabulated level and orbital", "run_in": "PBEsol", "as_run": ["Hubbard-I limit, from all-electron PBEsol without spin in Elk, with Tm's 4f electrons held in its core. The model omits their mixing with the bands, and their crystal field. The count is changed on every Tm at once, so a dilute one's levels may differ."], "by_quantity": ["effective moment of the f ion: the free ion's multiplets, at 300 K", "position of the lowest empty 4f level, valence of the f ion: Hubbard-I limit"], "in_general": "All-electron PBEsol holds the f electrons in the core. Half an electron more or fewer gives the energy to gain or lose one. The free ion's multiplets are added, scaled to the lanthanides' measured spectra and ionisation energies (NIST). Mixing, crystal field and relaxation are left out. The loss energy is within 0.4 eV of EuO's and Ce₂O₃'s measured gaps, the gain energy 1 eV under Eu₂O₃'s (arXiv:1203.6771, cond-mat/0503667). Elk gives the crystal's levels, Quantum ESPRESSO the free ion's level and orbital, and TRIQS its multiplets. Our own scripts integrate the orbital's repulsion, add these up and choose the valence.", "caveats": ["PBEsol puts the filled bands too high.", "The f level, and any gap that it sets, moves by about 0.3 eV with the size of the sphere in which the f electrons are held.", "Our PAW files hold the 4f electrons of Tm in the core, as those of a trivalent ion, so its 4f moments and levels are left out unless a method treats that shell by name."]}, "notes": ["Hubbard-I limit, from all-electron PBEsol without spin in Elk, with Tm's 4f electrons held in its core. The model omits their mixing with the bands, and their crystal field. The count is changed on every Tm at once, so a dilute one's levels may differ."], "values": {"f_ion's_valence_in_the_Hubbard-I_limit": 3, "energy_to_lift_an_f_electron_into_the_empty_bands_in_the_Hubbard-I_limit_in_eV": 6.3, "energy_to_bring_an_electron_from_the_filled_bands_into_the_f_shell_in_the_Hubbard-I_limit_in_eV": 2.1, "gap_in_the_Hubbard-I_limit_where_it_is_zero_or_a_4f_level_sets_it_in_eV": null, "PBEsol_gap_of_the_bands_other_than_f_at_the_valence_in_the_Hubbard-I_limit_in_eV": 1.2, "free_f_ion's_effective_moment_at_300_K_in_μB": 7.6}, "structure": {"cell": {"a": 4.346, "b": 16.742, "c": 11.509}, "sites": [["Cs", "4c", 0, 0.2549, 0.25], ["Tm", "4a", 0, 0, 0], ["Zn", "4c", 0, 0.5401, 0.25], ["Te", "4c", 0, 0.9419, 0.25], ["Te", "8f", 0, 0.3784, 0.5547]], "relaxed_in": "r²SCAN+rVV10", "starting_structure": "a measured one from the Crystallography Open Database"}, "notes_on_the_results": {"notes": ["Tm is trivalent here, with twelve 4f electrons. For each Tm, it would cost 6.3 eV to lift one into the empty bands and 2.1 eV to bring one in from the filled bands.", "With trivalent Tm, the other bands have a gap of 1.2 eV, which PBEsol usually makes 1 to 2 eV too small. PBEsol puts the filled bands too high. With Eu³⁺ filling the cells of 15 hosts, the cost of gaining an electron came out 0.2 to 2 eV under the peak of its charge-transfer absorption in them (Dorenbos, J. Mater. Chem. C 11, 8129, 2023), and least so beside Ti, V or S. The 4f levels lie outside that gap, though they may lie just inside the true one.", "Before rounding, the two costs add up to 8.4 eV. Of that, 1.2 eV is the bands' gap, and −0.9 eV comes from Hund's rules and spin–orbit coupling. The other 8.1 eV is mostly the screened repulsion U between evenly spread 4f electrons, and partly the Fermi level's shift as the other bands fill or empty.", "The free ion's ground multiplet is ³H6, with g = 1.17 and a saturated moment of 7.0 μB, and the next lies 639 meV higher. Its effective moment at 300 K is 7.6 μB.", "Leaving the ion in an excited multiplet gives further strong peaks, which cost up to 5.5 eV more in photoemission."]}, "run_times": {"this_calculation": ["Elk, PBEsol all-electron ground state with f electrons in the core, 3 runs (12 atoms): 3.8 to 3.9 min each on 16 vCPUs, summing to 11 min."]}}